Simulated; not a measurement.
{"material": "amorphous SiO₂/largely crystalline HfO₂ with an oxide layer of 75% Al and 25% Ac", "family": "dipole layers between amorphous silica and largely crystalline hafnia", "design": {"dopant": "Ac", "codopant": "Al", "share": 75}, "added_cations_1e14_per_cm2": {"Ac": 1.81, "Al": 5.44}, "method": "Learned potentials made this structure. NEP89 quenched the two films, and PET-MAD relaxed them, and then, with every mass set to 25 u, melted the middle of the stack at 5000 K, held it at 3200 K for 4.5 ps, cooled it to 1400 K in 9 ps and then to 100 K, and relaxed it. r²SCAN at 500 eV (PAW, Γ point, dipole correction) then relaxed it for up to 12 steps, towards 0.12 eV/Å. Atoms tagged 0 stayed where the potentials put them, and those tagged 2 moved as one body. The undoped stacks' and crystalline oxides' values were calculated beforehand in the DFT code, with the same PAW files. A threshold shift is the vacuum step of a blank, which is the same stack with a layer of HfO₂, less this stack's.", "check_against_measurements": "This method missed its check: for six elements, differences between mean shifts were 0.32 V off, where 0.25 was allowed and predicting no change gives 0.44. That supports a large change's direction, and not its size. The other quantities are unchecked. No measured shift was compared for Ac. Measured with Al alone, in other stacks: +40 mV for each 10¹⁴/cm² (Suarez-Segovia et al., IEEE Electron Device Letters), and +0.12 V for 0.56 nm of its oxide (Zheng et al., IEEE Transactions on Electron Devices, 2022).", "limits": "There is no silicon channel, gate metal or fixed charge, and the layer was put at the interface by hand. The potentials have no explicit long-range electrostatics. PET-MAD's energies favour large dipoles more than r²SCAN's do, so it probably exaggerates differences between layers. The slab's free faces can set its gap. The melt's height is fixed by an assumed volume for each oxide, which the added thickness mostly repeats.", "note": "This is one small glass. Its step scatters from glass to glass by 0.6 to 1.2 V, depending on the layer, so only the mean of many is a prediction. A state's shares are as the DFT code divides it among the atoms, and another division would give other shares.", "zero_of_the_shifts": "The blank only adds HfO₂ to HfO₂, which should shift nothing, yet its vacuum step lies 0.26 ± 0.05 V from that of the stack with no layer, for an unknown cause. So the zero of these shifts is unsure by about that much, and those from the blank were mostly more negative than the measured ones. This layer's mean shift is negative from the blank and positive from the stack with no layer, so the calculation doesn't show which way it moves a threshold.", "threshold_shift_of_all_cells_V": {"mean": -0.082, "standard_error": 0.082, "cells": 128, "mean_from_the_stack_with_no_layer": 0.183}, "r2SCAN": {"vacuum_step_hafnia_less_silica_eV": -1.08, "slab_gap_eV": 4.13, "highest_filled_state_shares": {"O": 0.95, "Si": 0.0, "Hf": 0.05, "Al": 0.0, "Ac": 0.0}, "lowest_empty_state_shares": {"O": 0.37, "Si": 0.0, "Hf": 0.62, "Al": 0.01, "Ac": 0.0}, "threshold_shift_V": -0.615, "largest_force_left_eV_per_angstrom": 0.084, "dopants": {"Ac": {"effective_coordination_number": 6.36, "oxygen_bond_angstrom": 2.65, "share_of_its_oxygens_on_Si": 0.18, "share_of_its_oxygens_on_Hf": 0.73}, "Al": {"effective_coordination_number": 4.01, "oxygen_bond_angstrom": 1.783, "share_of_its_oxygens_on_Si": 0.43, "share_of_its_oxygens_on_Hf": 0.65}}, "Si_O_Si_bridges": 41, "oxygens_on_one_Si": 14, "O_O_bonds": 0}, "structure_from_the_learned_potentials": {"cell_angstrom": [10.5, 10.5, 29.0], "elements": "O O O O O Si Si O O O O O O O Si O O Si O O O Si Si Si Si O O Si O O O Si O Si O O O O O O O Si O O O Si O Si O O Si Si O O Si O Si O O Si Si O O O Si O Si O O Si O Si O O O O Hf Hf O Hf Hf O O O O O O O O Hf O O Hf Hf O Hf O Hf Hf O O O Hf O Hf Hf O Hf O Hf O O O O Hf O Hf Hf O Hf O Hf O Hf O O O O O O O O O O O O O O O Hf Hf Hf O O O O O O Al Al Al O O Ac O Al O Al Ac Al O O O O", "tags": "00010000110000011110000101110100111110010010011010111110110100111001111021121221221111122221212221111121122211212212122211121112221211222121211211111111111111111111", "positions_angstrom": [[8.595, 2.858, 5.293], [7.49, 2.323, 7.603], [4.572, 2.184, 7.887], [5.736, 7.748, 12.575], [8.938, 7.068, 8.544], [7.246, 3.088, 6.194], [4.482, 1.883, 6.298], [7.182, 4.684, 6.477], [6.127, 5.158, 13.997], [4.578, 2.061, 10.487], [0.291, 10.341, 7.957], [3.583, 8.041, 5.841], [9.866, 8.601, 6.251], [5.073, 6.066, 6.405], [10.054, 2.414, 5.895], [10.022, 3.761, 14.434], [0.055, 7.333, 11.73], [4.611, 3.133, 9.272], [0.103, 1.619, 12.98], [5.875, 2.416, 5.614], [7.478, 7.368, 6.443], [3.532, 6.531, 6.445], [8.811, 2.454, 8.525], [3.272, 0.214, 16.231], [6.568, 6.095, 6.98], [8.62, 3.572, 9.682], [3.17, 10.395, 10.343], [0.698, 2.971, 13.636], [2.935, 6.519, 7.966], [3.581, 4.399, 9.569], [10.207, 0.818, 5.557], [3.209, 9.513, 6.429], [1.705, 2.266, 14.743], [10.2, 8.952, 11.891], [5.876, 10.333, 14.461], [6.847, 3.574, 11.899], [8.978, 1.134, 9.428], [2.65, 5.409, 5.631], [6.499, 6.269, 8.601], [6.071, 3.829, 9.423], [4.184, 0.282, 6.053], [2.167, 3.931, 6.172], [1.149, 5.701, 9.857], [8.343, 9.506, 8.07], [10.048, 2.59, 7.505], [7.649, 6.856, 9.583], [1.547, 3.918, 12.627], [9.527, 10.202, 8.967], [7.744, 5.689, 10.702], [0.786, 3.398, 5.469], [2.788, 4.954, 12.851], [4.28, 0.657, 11.208], [9.917, 9.488, 10.368], [4.559, 8.196, 10.135], [1.405, 6.878, 10.969], [2.064, 4.099, 7.807], [3.223, 8.966, 9.603], [2.537, 6.278, 11.949], [1.741, 9.798, 5.833], [7.295, 4.15, 10.42], [8.673, 8.107, 7.275], [3.147, 9.31, 8.031], [0.939, 9.581, 12.705], [5.65, 10.201, 11.37], [5.777, 8.545, 11.179], [3.262, 2.797, 5.768], [2.335, 5.307, 8.877], [4.09, 1.55, 15.634], [5.658, 2.611, 13.988], [5.707, 3.95, 13.03], [7.152, 8.185, 10.36], [0.245, 10.005, 6.367], [4.049, 2.791, 23.64], [5.848, 1.619, 17.647], [2.767, 5.417, 14.384], [1.607, 2.79, 23.701], [5.706, 3.033, 16.36], [2.757, 4.54, 23.275], [9.257, 8.039, 21.686], [4.442, 8.119, 19.284], [0.168, 6.289, 22.176], [9.298, 9.794, 23.637], [6.082, 7.967, 17.889], [6.007, 4.625, 17.702], [0.151, 6.492, 19.86], [10.476, 9.591, 20.06], [0.699, 1.661, 19.564], [9.297, 2.794, 23.639], [6.856, 2.792, 23.694], [2.756, 1.039, 23.274], [6.537, 1.042, 21.876], [0.141, 9.634, 17.448], [8.003, 4.541, 23.268], [0.867, 5.126, 18.398], [1.607, 9.788, 23.699], [0.17, 2.791, 22.171], [9.259, 1.048, 21.683], [9.399, 7.973, 19.579], [6.196, 1.141, 19.51], [2.722, 9.074, 19.183], [9.652, 3.994, 18.883], [3.78, 6.46, 18.114], [2.756, 8.038, 23.277], [8.797, 7.728, 17.728], [6.089, 9.028, 16.069], [5.418, 6.292, 22.166], [6.532, 4.542, 21.877], [8.003, 8.04, 23.269], [7.571, 2.879, 15.745], [7.233, 6.304, 17.693], [4.009, 1.042, 21.689], [1.324, 6.416, 16.811], [6.856, 6.292, 23.692], [4.05, 9.794, 23.646], [3.262, 6.072, 16.193], [4.008, 8.046, 21.69], [1.384, 10.423, 18.797], [8.006, 1.042, 23.266], [1.285, 1.04, 21.885], [0.172, 9.789, 22.17], [2.353, 1.123, 17.287], [4.347, 4.663, 19.352], [0.899, 3.683, 16.925], [5.419, 2.791, 22.168], [7.924, 9.925, 16.134], [5.126, 2.885, 20.008], [4.297, 9.685, 16.903], [1.283, 4.542, 21.889], [1.609, 6.289, 23.707], [4.052, 6.292, 23.643], [5.388, 9.84, 19.992], [6.857, 9.792, 23.694], [5.196, 6.322, 20.107], [7.708, 2.818, 20.004], [9.254, 4.547, 21.684], [4.005, 4.545, 21.687], [9.298, 6.291, 23.648], [7.913, 6.088, 19.566], [1.285, 8.036, 21.888], [9.253, 1.703, 19.332], [5.418, 9.792, 22.171], [9.358, 3.591, 16.291], [2.406, 4.41, 19.265], [6.534, 8.042, 21.878], [10.121, 0.061, 14.992], [3.666, 3.988, 16.593], [4.222, 4.271, 12.45], [7.959, 0.229, 19.18], [8.38, 4.459, 20.068], [1.094, 0.321, 13.96], [2.312, 2.773, 16.348], [2.395, 10.136, 15.026], [1.953, 8.118, 10.103], [8.142, 0.642, 13.636], [9.417, 1.73, 17.302], [9.455, 0.135, 16.616], [8.749, 5.46, 16.561], [4.728, 1.09, 14.045], [9.756, 7.704, 15.553], [5.934, 6.886, 14.083], [7.229, 7.497, 15.205], [8.88, 9.106, 12.837], [3.723, 0.931, 12.687], [4.714, 7.296, 15.366]]}, "structure_after_r2SCAN": {"cell_angstrom": [10.5, 10.5, 29.0], "elements": "O O O O O Si Si O O O O O O O Si O O Si O O O Si Si Si Si O O Si O O O Si O Si O O O O O O O Si O O O Si O Si O O Si Si O O Si O Si O O Si Si O O O Si O Si O O Si O Si O O O O Hf Hf O Hf Hf O O O O O O O O Hf O O Hf Hf O Hf O Hf Hf O O O Hf O Hf Hf O Hf O Hf O O O O Hf O Hf Hf O Hf O Hf O Hf O O O O O O O O O O O O O O O Hf Hf Hf O O O O O O Al Al Al O O Ac O Al O Al Ac Al O O O O", "tags": "00010000110000011110000101110100111110010010011010111110110100111001111021121221221111122221212221111121122211212212122211121112221211222121211211111111111111111111", "positions_angstrom": [[8.595, 2.858, 5.293], [7.49, 2.323, 7.603], [4.572, 2.184, 7.887], [5.814, 7.831, 12.481], [8.938, 7.068, 8.544], [7.246, 3.088, 6.194], [4.482, 1.883, 6.298], [7.182, 4.684, 6.477], [6.236, 5.319, 13.959], [4.554, 2.109, 10.469], [0.291, 10.341, 7.957], [3.583, 8.041, 5.841], [9.866, 8.601, 6.251], [5.073, 6.066, 6.405], [10.054, 2.414, 5.895], [10.142, 3.7, 14.116], [0.028, 7.356, 11.699], [4.622, 3.163, 9.254], [0.461, 1.613, 12.769], [5.875, 2.416, 5.614], [7.478, 7.368, 6.443], [3.532, 6.531, 6.445], [8.811, 2.454, 8.525], [3.452, 0.451, 16.129], [6.568, 6.095, 6.98], [8.654, 3.611, 9.642], [3.109, 10.432, 10.338], [0.948, 3.014, 13.417], [2.935, 6.519, 7.966], [3.602, 4.432, 9.547], [10.207, 0.818, 5.557], [3.209, 9.513, 6.429], [1.946, 2.469, 14.58], [10.229, 8.995, 11.896], [6.029, 10.57, 14.27], [6.97, 3.662, 11.867], [8.966, 1.135, 9.426], [2.65, 5.409, 5.631], [6.499, 6.269, 8.601], [6.092, 3.843, 9.416], [4.184, 0.282, 6.053], [2.167, 3.931, 6.172], [1.128, 5.718, 9.829], [8.343, 9.506, 8.07], [10.048, 2.59, 7.505], [7.639, 6.903, 9.563], [1.747, 4.01, 12.414], [9.527, 10.202, 8.967], [7.767, 5.749, 10.679], [0.786, 3.398, 5.469], [2.926, 5.101, 12.694], [4.246, 0.699, 11.163], [9.94, 9.521, 10.374], [4.507, 8.222, 10.123], [1.371, 6.932, 10.902], [2.064, 4.099, 7.807], [3.179, 9.001, 9.6], [2.587, 6.424, 11.823], [1.741, 9.798, 5.833], [7.338, 4.21, 10.369], [8.673, 8.107, 7.275], [3.147, 9.31, 8.031], [1.026, 9.48, 12.744], [5.615, 10.264, 11.256], [5.765, 8.622, 11.095], [3.262, 2.797, 5.768], [2.335, 5.307, 8.877], [4.257, 1.764, 15.51], [5.706, 2.821, 13.87], [5.82, 4.148, 12.936], [7.131, 8.264, 10.26], [0.245, 10.005, 6.367], [4.354, 3.179, 23.344], [6.087, 1.929, 17.391], [2.909, 5.542, 14.224], [1.913, 3.178, 23.405], [5.916, 3.345, 16.118], [3.062, 4.928, 22.979], [9.562, 8.428, 21.39], [4.678, 8.499, 19.01], [0.474, 6.677, 21.88], [9.603, 10.183, 23.34], [6.348, 8.282, 17.673], [6.25, 4.959, 17.412], [0.44, 6.896, 19.552], [10.716, 10.036, 19.867], [0.945, 2.154, 19.373], [9.602, 3.182, 23.343], [7.161, 3.18, 23.398], [3.061, 1.428, 22.978], [6.842, 1.43, 21.579], [0.316, 9.918, 17.447], [8.308, 4.929, 22.972], [1.07, 5.46, 18.126], [1.912, 10.176, 23.403], [0.475, 3.18, 21.874], [9.565, 1.436, 21.387], [9.725, 8.4, 19.216], [6.465, 1.502, 19.245], [2.963, 9.502, 19.05], [9.873, 4.333, 18.607], [3.989, 6.83, 17.869], [3.061, 8.426, 22.98], [9.067, 8.022, 17.399], [6.274, 9.309, 15.883], [5.724, 6.68, 21.87], [6.838, 4.93, 21.581], [8.309, 8.429, 22.972], [7.784, 3.082, 15.472], [7.51, 6.633, 17.373], [4.314, 1.43, 21.393], [1.52, 6.739, 16.548], [7.162, 6.68, 23.396], [4.355, 10.182, 23.35], [3.438, 6.336, 15.995], [4.313, 8.434, 21.393], [1.636, 10.85, 18.677], [8.311, 1.43, 22.97], [1.59, 1.429, 21.589], [0.477, 10.177, 21.874], [2.532, 1.423, 17.12], [4.594, 5.034, 19.09], [1.117, 4.006, 16.631], [5.724, 3.18, 21.871], [8.084, 10.235, 15.94], [5.398, 3.263, 19.721], [4.504, 9.946, 16.814], [1.588, 4.93, 21.593], [1.914, 6.677, 23.411], [4.357, 6.68, 23.347], [5.676, 10.203, 19.712], [7.162, 10.18, 23.398], [5.461, 6.696, 19.817], [7.952, 3.196, 19.759], [9.559, 4.936, 21.388], [4.31, 4.934, 21.39], [9.603, 6.679, 23.352], [8.19, 6.452, 19.262], [1.59, 8.424, 21.591], [9.506, 2.102, 19.11], [5.723, 10.181, 21.875], [9.582, 3.833, 16.018], [2.643, 4.785, 18.963], [6.84, 8.431, 21.581], [10.339, 0.218, 14.919], [3.896, 4.256, 16.401], [4.396, 4.515, 12.268], [8.237, 0.595, 18.884], [8.625, 4.843, 19.8], [1.295, 0.358, 13.844], [2.538, 3.053, 16.144], [2.59, 10.288, 14.958], [1.866, 8.18, 10.023], [8.338, 1.003, 13.63], [9.678, 2.018, 17.062], [9.628, 0.35, 16.541], [9.012, 5.711, 16.236], [4.83, 1.28, 13.919], [9.962, 7.984, 15.166], [6.059, 7.061, 14.009], [7.346, 7.665, 15.137], [8.964, 9.233, 12.878], [3.728, 1.004, 12.651], [4.815, 7.58, 15.175]]}, "run_times": ["melt and quench of 2 cells with the learned potential PET-MAD, 64 runs (164 atoms): 2,962 to 7,570 s each on 4 vCPUs (AMD EPYC).", "r²SCAN relaxation, 128 runs (164 atoms): 256 to 1,338 s each on 16 vCPUs (AMD EPYC, Intel Xeon).", "HSE06 single point, 4 runs (164 atoms): 573 to 1,251 s each on 16 vCPUs (AMD EPYC, Intel Xeon)."]}